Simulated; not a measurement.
{"molecule": "PGMEA", "what": "The cross section and rate for the ionisation of 1-methoxy-2-propyl acetate by electrons, with its polarisability, in the gas", "formula": "C6H12O3", "smiles": "COCC(C)OC(C)=O", "about": "Each species is calculated as one molecule in vacuum, in its lowest form found. Molecules are chosen to fill series, and some have never been made.", "series": ["The ions of esters, in the gas"], "method": {"structure": "The lowest form found of the neutral, a singlet, from starts that the learned potential OrbMol-v2 proposed. It was relaxed in ωB97X-D3(BJ), in PySCF.", "cross_section": "The binary-encounter-Bethe (BEB) model of Kim and Rudd (Phys. Rev. A 50, 3954), a formula with no fitted constant, on the binding and kinetic energies of Hartree–Fock orbitals from PySCF 2.15.1. Those are in def2-TZVP. The level with the largest share (97%) of the orbital that ωB97X-D3(BJ)'s ion lacks is moved to ωB97M-V's vertical ionisation energy, as is any that lies above that, and the others keep Hartree–Fock's energies, which are often too deep. The rates depend strongly on those levels, so they're rougher than the peak. It's the total over all the ions that a collision gives, but leaves out excitation followed by autoionisation. Orbitals of like energies are listed together.", "on_G₀W₀'s_levels": "The same sum, on ωB97X-D3(BJ)'s orbitals in that basis, with their binding energies from PySCF's G₀W₀ (density-fitted, by analytic continuation), and with no level moved. Each estimates a band of the photoelectron spectrum, without spin–orbit coupling, though beyond about 20 eV a real band often breaks up into satellites. Levels that DFT puts deeper than 40 eV only keep DFT's energies, and are marked so. A level's make-up is Löwdin's, in the free atoms' orbitals.", "dipole_and_polarisability": "ωB97M-V without its VV10 term, in PySCF, with all electrons in x2c-TZVPPall and diffuse functions. The polarisability is the electronic part alone, from the dipole in small static fields."}, "checks_against_measurements": ["On 13 measured peak cross sections of main-group molecules (etchants, CO2 and halides of Si, Ga, Ge and Sn), BEB on Hartree–Fock's levels is off by a mean of 1.54 Å² (20.6%), and it misses the limits that were set beforehand (20% in values, 50% in their differences, and 85% of those with the right sign). Its mean signed error is -9.8%, and its largest is 3.71 Å². Its differences between related molecules are 38% off, and 10 of the 11 that are clearly not zero have the right sign. On those 13, BEB on G₀W₀'s levels is off by 22.7%, and misses the limits too. On 7 more (alcohols, oxides of nitrogen and C2H2), which are too few to judge, the two are off by 12.5% and 20.6%, or 16.1% and 19.5% with a rough value for SiMe4.", "The rates, and the cross sections away from the peak, aren't checked.", "On 240 measured photoelectron bands up to 20 eV, of 50 small closed-shell molecules with no metal (matched in order), G₀W₀ is off by a mean of 0.24 eV (1.6%) and at most 1.0 eV, which passes the limit of 3% that was set beforehand. On 58 measured first bands of closed shells, many with heavy atoms, G₀W₀ is off by a mean of 0.15 eV (1.3%) and at most 0.5 eV, which passes the limit of 3% that was set beforehand. Radicals' aren't checked.", "On 16 measured polarisabilities (of hydrides, halides, three metallocenes and OsO4), ωB97M-V is off by a mean of 0.31 Å³ (3.6%), which passes the limit of 6% that was set beforehand, as do its trends. Its mean signed error is -2.2%, and its largest is 0.93 Å³. Its differences between related molecules are 11% off, and 23 of the 23 that are clearly not zero have the right sign."], "vertical_ionisation_energy_eV": {"ωB97M-V": 9.91, "PBE0-D3(BJ)": 9.44, "r²SCAN-D4": 9.0, "B2GP-PLYP-D3(BJ)": 10.03, "CCSD(T)": 10.11}, "Hartree–Fock_orbitals_[binding_eV,kinetic_eV,electrons]": [[11.6, 53.0, 2, "moved to the ionisation energy"], [12.1, 57.3, 2], [12.3, 58.1, 2], [13.3, 45.0, 4], [13.7, 42.9, 2], [14.5, 40.3, 2], [14.7, 35.2, 2], [15.1, 40.0, 2], [15.3, 31.8, 2], [15.6, 35.3, 2], [16.0, 33.2, 2], [16.9, 36.2, 2], [17.3, 44.8, 2], [18.2, 41.2, 4], [18.5, 44.0, 2], [19.0, 47.9, 2], [21.0, 46.1, 2], [22.6, 46.0, 2], [24.3, 41.2, 2], [26.0, 39.5, 2], [27.3, 39.4, 2], [29.1, 41.2, 2], [36.9, 75.6, 2], [37.6, 67.4, 2], [39.6, 67.1, 2], [307.0, 436.0, 12], [559.6, 794.4, 6]], "BEB_cross_section_Å²": {"10 eV": 0.00796, "12 eV": 0.207, "15 eV": 1.11, "20 eV": 4.39, "30 eV": 10.4, "50 eV": 16.1, "70 eV": 17.9, "100 eV": 18.1, "200 eV": 15.0, "500 eV": 9.12, "1000 eV": 5.61}, "its_peak": {"eV": 86, "Å²": 18.2}, "BEB_rate_coefficient_for_Maxwellian_electrons_m³_per_s": {"kT = 2 eV": {"value": 1.9e-16, "with_the_methods'_highest_and_lowest_ionisation_energies": [1.8e-16, 2.6e-16]}, "kT = 3 eV": {"value": 1.9e-15, "with_the_methods'_highest_and_lowest_ionisation_energies": [1.9e-15, 2.3e-15]}, "kT = 5 eV": {"value": 1.6e-14, "with_the_methods'_highest_and_lowest_ionisation_energies": [1.6e-14, 1.7e-14]}, "kT = 10 eV": {"value": 1e-13, "with_the_methods'_highest_and_lowest_ionisation_energies": [1e-13, 1e-13]}}, "on_G₀W₀'s_levels": {"G₀W₀_levels_[binding_eV,kinetic_eV,electrons,make-up]": [[10.3, 56.8, 2, "69% O 2p, 21% H 1s"], [10.6, 64.2, 2, "83% O 2p"], [11.1, 58.9, 2, "67% O 2p, 23% C 2p"], [12.2, 54.6, 2, "59% O 2p"], [12.3, 44.0, 2, "42% C 2p, 28% H 1s"], [12.8, 44.0, 2, "47% C 2p, 31% O 2p"], [13.4, 44.7, 2, "50% C 2p, 28% O 2p"], [13.7, 37.0, 2, "48% C 2p, 30% H 1s"], [14.1, 36.9, 2, "47% C 2p, 29% H 1s"], [14.6, 33.2, 4, "55% C 2p, 31% H 1s"], [15.0, 33.8, 2, "56% C 2p, 27% H 1s"], [15.7, 37.2, 2, "52% C 2p, 22% O 2p"], [16.0, 46.2, 2, "40% C 2p, 38% O 2p"], [16.3, 39.5, 2, "44% C 2p, 35% O 2p"], [16.7, 48.6, 2, "37% O 2p, 35% C 2p"], [16.8, 41.3, 2, "46% C 2p, 37% O 2p"], [17.1, 39.1, 2, "50% C 2p, 24% O 2p"], [18.8, 42.2, 2, "39% C 2p, 22% O 2p"], [20.4, 47.1, 2, "25% C 2s, 25% O 2p"], [21.7, 42.4, 2, "36% C 2s, 30% H 1s"], [23.2, 40.9, 2, "47% C 2s, 26% H 1s"], [24.1, 40.4, 2, "49% C 2s, 24% H 1s"], [25.5, 42.8, 2, "51% C 2s"], [31.3, 76.6, 2, "61% O 2s, 27% C 2p"], [32.0, 67.4, 2, "58% O 2s"], [33.7, 67.2, 2, "55% O 2s, 25% C 2s"], [280.9, 435.5, 12, "99% C 1s", "DFT's"], [523.2, 793.8, 6, "100% O 1s", "DFT's"]], "BEB_cross_section_Å²": {"12 eV": 0.308, "15 eV": 1.73, "20 eV": 5.85, "30 eV": 12.6, "50 eV": 18.7, "70 eV": 20.5, "100 eV": 20.4, "200 eV": 16.8, "500 eV": 10.1, "1000 eV": 6.2}, "its_peak": {"eV": 82, "Å²": 20.7}, "BEB_rate_coefficient_for_Maxwellian_electrons_m³_per_s": {"kT = 2 eV": 2.7e-16, "kT = 3 eV": 2.7e-15, "kT = 5 eV": 2.1e-14, "kT = 10 eV": 1.2e-13}, "agreement": "Its first level, at 10.30 eV, is 4% above ωB97M-V's vertical ionisation energy. Its peak is 14% above that on Hartree–Fock's levels, and its rate at kT = 3 eV is 38% above theirs."}, "in_ωB97M-V": {"dipole_moment_D": 2.16, "mean_polarisability_Å³": 13.2}, "atoms_in_ωB97X-D3(BJ)_Å": "C 0.000 0.000 0.000; O -1.180 -0.706 0.311; C -2.239 0.148 0.683; C -3.476 -0.707 0.938; C -3.303 -1.686 2.082; O -4.564 0.177 1.295; C -5.267 0.738 0.287; C -6.368 1.616 0.827; O -5.033 0.552 -0.882; H -0.156 0.693 -0.848; H 0.363 0.584 0.868; H 0.765 -0.738 -0.278; H -1.984 0.714 1.602; H -2.454 0.876 -0.122; H -3.740 -1.228 0.007; H -4.217 -2.282 2.222; H -2.465 -2.363 1.863; H -3.087 -1.150 3.020; H -7.038 1.022 1.467; H -5.936 2.412 1.450; H -6.932 2.054 -0.005", "run_times": ["ωB97X-D3(BJ) relaxations of a neutral species, with its vibrations, and its single points in four functionals and with spin–orbit coupling, and its ions at that structure, its Hartree–Fock orbitals and its dipole in small fields, in PySCF (21 atoms): 1,035 s on 8 vCPUs (AMD EPYC).", "ωB97X-D3(BJ) single points of a neutral and its cation, with the neutral's Hartree–Fock orbitals and G0W0 levels, in PySCF (21 atoms): 134 s on 8 vCPUs (AMD EPYC)."]}